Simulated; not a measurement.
{"formula": "BaSrBiAt", "space_group": "R3m", "property": "spin–orbit splittings at the band edges", "method": {"name": "r²SCAN with spin–orbit coupling", "program": "dft", "known_error": "In our tests on 11 semiconductors with no atom heavier than tellurium, r²SCAN's split-off energies were typically 5% under the measured ones (in Carrier and Wei, arXiv:cond-mat/0403409), while its gaps are usually too narrow, and its spin splittings have had only one test against measurement (Sakano et al., arXiv:1205.3005)."}, "notes": ["The bands, and so the gap, were made self-consistent with spin–orbit coupling, with no atom moved.", "Coordinates of k are in the reciprocal axes of the conventional cell.", "The remaining notes are on the crystal's structure and ground state.", "Nearly all the compounds of At from which the hull is built are copies of like elements' compounds, so a missing competing phase is likelier than usual.", "Spin–orbit coupling, left out unless a result names it, is strong in At. In our r²SCAN tests it raised four astatides' formation energies by 0.2 eV per At atom, lowered KAtF₄'s by as much, and narrowed the astatides' gaps by up to 0.9 eV.", "The ground state's two gaps alone don't show whether spin–orbit coupling has inverted the bands.", "Without spin–orbit coupling, the gap in r²SCAN+rVV10 of a compound of Pb, Bi or Po can be far wider than the real one, as it is in PbTe and Bi₂Te₃.", "With spin–orbit coupling a gap in r²SCAN+rVV10 is usually too narrow, unless the bands are inverted, so it needn't be nearer the real one than the gap without."], "caution": "Some of these results are doubtful; see the notes after them.", "values": {"r²SCAN_gap_without_the_coupling_eV": 1.29, "r²SCAN_gap_with_the_coupling_eV": 0.81, "valence_top_at": "Γ", "conduction_bottom_at": "near k = (0.01, 0.5, 1)", "valence_spin_splitting_meV": 0, "valence_spin_splitting_coefficient_α_eV_Å": "under 0.05", "conduction_spin_splitting_meV": 2, "conduction_spin_splitting_coefficient_α_eV_Å": 0.14}, "structure": {"cell": {"a": 5.023, "c": 24.458}, "sites": [["Ba", "3a", 0, 0, 0], ["Sr", "3a", 0, 0, 0.4756], ["Bi", "3a", 0, 0, 0.7423], ["At", "3a", 0, 0, 0.2344]], "relaxed_in": "r²SCAN+rVV10", "starting_structure": "a guess, made by putting other elements into another crystal's structure, with its cell estimated from like compounds, by learned potentials and a fit to DFT's volumes"}, "ground_state": {"method": "r²SCAN+rVV10", "program": "dft", "energy_above_hull_meV_per_atom": 7, "magnetic_order": "none"}, "notes_on_the_results": {"notes": ["In so narrow a gap the coupling may have inverted the bands, which this calculation doesn't check.", "Without the coupling, the valence edge at Γ has three levels within 541 meV. With it, the second pair of levels there lies 335 meV lower than the first, and the third 1.81 eV lower. The closest fit to one threefold level has a split-off energy of 1.57 eV. That doesn't count as a value, since levels so far apart may be unrelated, and fit by chance.", "Without the coupling, the conduction edge isn't a threefold level that lies clear of the other bands, so it gets no split-off energy.", "Spins at the valence edge: the band's two branches lie within 1 meV of each other. Near Γ they have no splitting that is linear in k, or one with a coefficient under 0.05 eV Å.", "Spins at the conduction edge: the band's two branches lie 1.8 meV apart. The edge lies 0.007 Å⁻¹ from the zone-boundary point k = (0, 0.5, 1), where time reversal makes them meet, and under 1 meV lower than the band there. Near that point they part by 2αk, with a linear coefficient α of 0.14 eV Å along [1 0 0] and next to nothing across it. The spins keep mostly to one axis, roughly along [1 3 −1]. Their component along it makes up 96% of their squared length, with each direction of k weighted by its splitting squared. The points that are equivalent to it, or nearly, have other axes, and over them all the share is 36%. Rashba's pattern makes up 50% of the spins' squared length, with the same weights."]}, "run_times": {"this_property": ["r²SCAN single point, 2 runs (4 atoms): 8 s (64 k-points) and 21 s (256 k-points) on 4 vCPUs (Intel Xeon).", "r²SCAN single point with band energies, 2 runs (4 atoms, 64 k-points): 11 s (bands at 8 k-points) and 19 s (bands at 35 k-points) on 4 vCPUs (Intel Xeon).", "r²SCAN+SOC single point with band energies (4 atoms, 64 k-points, with a search for the band edges over many further k-points): 52 s on 16 vCPUs (Intel Xeon).", "Together these used 18 vCPU-minutes."]}}